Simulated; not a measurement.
{"formula": "NbPd12Zn3", "space_group": "P4/mmm", "property": "relaxed structure and formation energy", "method": {"name": "r²SCAN", "program": "dft", "known_error": "On alloys and other crystals with few anions or none in our tests, it missed measured formation enthalpies by 0.05 eV per atom and volumes by 1.5% on average. Its competing phases and elements may have used any of our builds. Put on one zero, their energies agreed within 0.13 meV per atom in nine of ten, but about one magnetic run in fifty ended in another state."}, "notes": ["A learned potential took the relaxation's first steps, and DFT finished it. No distortion of lower symmetry was looked for, except any that an order of spins or orbitals brings, so the crystal may be unstable against one.", "The hull is built from a list of measured and predicted phases of these elements, in the same method. Most of those were relaxed by a learned potential and then loosely by DFT, which in a few left the potential's cell as it was.", "In our tests the cohesive energies of 22 transition metals missed by 0.4 eV per atom on average, and a compound carries its elements' errors in proportion.", "The states at the Fermi level are averaged over about 0.1 eV.", "A label such as Pd1 counts that element's sites, in the structure's order.", "The formation energy is relative to bcc Nb, fcc Pd (ferromagnetic in r²SCAN, unlike the real metal; the moments lower that metal by about 10 meV per Pd atom) and hcp Zn.", "Our list of phases has no other structure of this formula, so none was compared."], "structure": {"cell": {"a": 3.896, "c": 15.531}, "sites": [["Nb", "1a", 0, 0, 0], ["Pd", "1c", 0.5, 0.5, 0], ["Pd", "1d", 0.5, 0.5, 0.5], ["Pd", "2h", 0.5, 0.5, 0.2502], ["Pd", "4i", 0, 0.5, 0.1246], ["Pd", "4i", 0, 0.5, 0.3762], ["Zn", "1b", 0, 0, 0.5], ["Zn", "2g", 0, 0, 0.2554]], "relaxed_in": "r²SCAN", "before_relaxation": {"source": "a calculated one from the Alexandria database", "space_group": "P4/mmm", "cell": {"a": 3.942, "c": 15.634}, "sites": [["Nb", "1a", 0, 0, 0], ["Pd", "1c", 0.5, 0.5, 0], ["Pd", "1d", 0.5, 0.5, 0.5], ["Pd", "2h", 0.5, 0.5, 0.2503], ["Pd", "4i", 0, 0.5, 0.1248], ["Pd", "4i", 0, 0.5, 0.3764], ["Zn", "1b", 0, 0, 0.5], ["Zn", "2g", 0, 0, 0.2552]]}}, "values": {"formation_energy_eV_per_atom": -0.373, "energy_above_hull_meV_per_atom": 49, "cohesive_energy_eV_per_atom": 4.13, "band_gap_eV": 0.0, "states_at_fermi_level_per_eV_per_atom": 0.88, "unenhanced_sommerfeld_coefficient_mJ_per_K2_per_mol_of_atoms": 2.07, "density_g_per_cm3": 11.03, "volume_Å3_per_atom": 14.74, "magnetic_order": "none", "dimensions_of_bonding": 3, "is_polar": false, "nearest_neighbours_Å": {"Pd–Zn": 2.7, "Pd–Pd": 2.74, "Nb–Pd": 2.75}, "neighbours": {"Nb": "12 Pd (8 at 2.75 and 4 at 2.76 Å) [cuboctahedron]", "Pd1": "8 Pd at 2.75 Å and 4 Nb at 2.76 Å [cuboctahedron]", "Pd2 and Pd3": "8 Pd at 2.74 to 2.76 Å and 4 Zn at 2.76 Å [cuboctahedron]", "Pd4": "2 Nb at 2.75 Å, 8 Pd (2 at 2.75 and 6 at 2.76 Å) and 2 Zn at 2.81 Å [cuboctahedron]", "Pd5": "4 Zn (2 at 2.70 and 2 at 2.74 Å) and 8 Pd (2 at 2.74 and 6 at 2.76 Å) [cuboctahedron]", "Zn1 and Zn2": "12 Pd at 2.70 to 2.81 Å [cuboctahedron]"}, "shortest_distances_of_other_pairs_Å": {"Zn–Zn": 3.8, "Nb–Nb": 3.9, "Nb–Zn": 3.97}, "lowest_mixture_of_other_formulas": [{"formula": "Pd2Zn", "space_group": "Pnma", "share_of_atoms": 0.469, "formation_energy_eV_per_atom": -0.48, "structure_is_from": "the Materials Project"}, {"formula": "NbPd8", "space_group": "I4/mmm", "share_of_atoms": 0.281, "formation_energy_eV_per_atom": -0.299, "structure_is_from": "OQMD"}, {"formula": "NbPd6Zn", "space_group": "P4/mmm", "share_of_atoms": 0.25, "formation_energy_eV_per_atom": -0.453, "structure_is_from": "Alexandria"}], "energy_above_that_mixture_meV_per_atom": 49}, "notes_on_the_results": {"notes": ["No lower state came from starting with parallel or opposed spins."]}, "run_times": {"relaxation_and_ground_state": ["The learned potential PET-MAD, first guess at the structure, which DFT may not use (16 atoms): 8 s on 4 vCPUs (AMD EPYC).", "r²SCAN single point, 2 runs (16 atoms): 20 s (243 k-points, light settings) and 26 s (36 k-points, spin-polarised) on 4 vCPUs (Intel Xeon).", "r²SCAN single point, 10 runs (16 atoms): from 11 s to 44 s (both of those: 243 k-points, spin-polarised, light settings) on 16 vCPUs (Intel Xeon), summing to 3.2 min.", "r²SCAN relaxation (16 atoms, 196 k-points, 5 steps): 11 s on 16 vCPUs (Intel Xeon).", "r²SCAN single point with band energies (16 atoms, 196 k-points, bands at 111 k-points): 9 s on 16 vCPUs (AMD EPYC).", "Together these used 60 vCPU-minutes."]}}